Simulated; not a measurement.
{"formula": "SbPO4", "space_group": "P2_1/m", "property": "surface energy and band edges", "of": {"face": "(0 1 0)", "termination": "O, with SbPO2 at 1.22 Å beneath it as cut"}, "method": {"name": "r²SCAN+rVV10 on a slab, with HSE06 for the band edges that are marked so", "program": "dft", "known_error": "In our tests on ten faces, ionisation energies were on average 0.4 eV off in HSE06 and 0.8 in r²SCAN, and up to 1.1 and 1.7 too low (MgO), and seven faces' affinities 0.3 and 0.4 eV off on average, and up to 0.9 and 1.2; the surface energy is untested."}, "notes": ["The band edges are the crystal's own, and leave out the face's states in the gap.", "Layers, chains or molecules can stay where the learned potential left them, with forces under the limit, so the outer atoms' moves are unsure.", "The cut breaks 8.4 Sb–O (2.19 Å) bonds per nm², for the two new faces together.", "The slab is bare and stoichiometric. A learned potential (PET-OMat) chose its cut and starting positions, from which r²SCAN+rVV10 relaxed it, with its middle held. A reconstruction may have been missed.", "The values leave out spin–orbit coupling.", "The remaining notes are on the crystal's structure and ground state.", "The gap in r²SCAN+rVV10 is typically 20 to 30% too narrow, by our tests."], "values": {"surface_energy_J_per_m2": 0.67, "ionisation_energy_eV": 8.3, "electron_affinity_eV": 3.7, "ionisation_energy_hse06_eV": 8.82, "electron_affinity_hse06_eV": 3.36, "gap_at_face_eV": 4.29, "filled_surface_states_above_valence_top_eV": 0.17, "empty_surface_states_below_conduction_bottom_eV": 0.15, "tensile_surface_stress_averaged_over_directions_N_per_m": 0.8, "outer_atoms_move_out_from_slab_middle_A": {"O": -0.01}}, "structure": {"cell": {"a": 4.728, "b": 6.761, "c": 5.069, "beta": 94.91}, "sites": [["Sb", "2e", 0.2044, 0.25, 0.1733], ["P", "2e", 0.7227, 0.25, 0.6083], ["O", "2e", 0.3948, 0.25, 0.5523], ["O", "2e", 0.8277, 0.25, 0.3251], ["O", "4f", 0.1758, 0.5698, 0.2301]], "relaxed_in": "r²SCAN+rVV10", "starting_structure": "a calculated one from the Materials Project", "slab": {"atoms": 36, "thickness_A": 20.3, "surface_cell": {"a": 4.73, "b": 5.07, "gamma": 94.9}}}, "ground_state": {"method": "r²SCAN+rVV10", "program": "dft", "energy_above_hull_meV_per_atom": 0, "magnetic_order": "none"}, "run_times": {"this_property": ["The learned potential PET-OMat, first guess at the structure, which DFT may not use (12 atoms): 12 s on 4 vCPUs (AMD EPYC).", "The learned potential PET-OMat, screening and relaxations of candidate slabs, 3 runs (at most 128 atoms): from 63 s (1 face) to 7.8 min (13 faces) on 16 vCPUs, summing to 13 min.", "r²SCAN+rVV10 relaxation in a fixed cell, 6 runs (cell with vacuum): from 15 s (24 atoms, 16 k-points, 8 steps) to 35 s (72 atoms, 9 k-points, 8 steps) on 16 vCPUs (AMD EPYC), summing to 2.2 min.", "r²SCAN+rVV10 single point, 6 runs (cell with vacuum): from 8 s (24 atoms, 20 k-points) to 17 s (36 atoms, 15 k-points) on 16 vCPUs (AMD EPYC), summing to 81 s.", "r²SCAN+rVV10 single point, 6 runs: from 7 s (12 atoms, 75 k-points) to 30 s (48 atoms, 4 k-points, cell with vacuum) on 4 vCPUs (AMD EPYC), summing to 82 s.", "r²SCAN+rVV10 single point with band energies, 3 runs (cell with vacuum): from 26 s (48 atoms, 15 k-points, bands at 22 k-points) to 41 s (72 atoms, 9 k-points, bands at 16 k-points) on 16 vCPUs (AMD EPYC), summing to 1.7 min.", "r²SCAN+rVV10 single point with band energies, 2 runs (12 atoms, bands at 1 k-point): 6 s (45 k-points) and 7 s (48 k-points) on 4 vCPUs (AMD EPYC).", "HSE06 single point with band energies (12 atoms, 45 k-points, bands at 6 k-points): 12 s on 16 vCPUs (AMD EPYC).", "HSE06 single point, 3 runs (cell with vacuum): from 1.7 min (24 atoms, 9 k-points) to 7.7 min (48 atoms, 4 k-points) on 16 vCPUs (AMD EPYC), summing to 13 min.", "Together these used 8.5 vCPU-hours.", "These runs were for 3 cuts of its faces together."]}}